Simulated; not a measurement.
{"formula": "LaRuP2", "space_group": "P2_1/m", "property": "optical response and colour of a metal", "method": {"name": "r²SCAN", "program": "dft", "known_error": "In our tests on 21 metals, its reflectance near 633 nm missed the measured one by 4 percentage points in the median, but by 19 to 28 in copper, TiN and AuAl₂, and in an earlier test by 38 in VN."}, "notes": ["The spectrum is that of independent particles, without local fields or spin–orbit coupling. The free electrons' damping isn't calculated, but taken as 0.1 eV. The transitions between bands are smeared by 0.1 eV, and their lifetimes, which would smooth peaks and dips, are left out.", "A reflectance is a flat surface's at normal incidence, and the colour is that of its mirror reflection in daylight. They and ε are means over polarisations. The film is free-standing and has that mean ε, and the sunlight is AM1.5G. The sphere is far smaller than the wavelength, and a value for a range is a mean over photon energy.", "r²SCAN misplaces the f levels of La, so the transitions from or to them are unreliable.", "The lowest plasmon is taken as the first energy at which ε₁ rises through zero with an ε₂ under 2, or under 5 if that zero is sharp. The strongest peak of energy loss can lie far higher. Over 8 eV ε₁ often grazes zero, so the plasmon can be many eV wide, and another zero could have counted. Its energy hasn't been tested against measurement."], "values": {"unscreened_plasma_energy_of_free_electrons_eV": 2.68, "least_unscreened_plasma_energy_over_polarisations_eV": 1.82, "polarisation_of_plasmon_and_onset": "in the direction in which the crystal conducts best", "lowest_plasmon_eV": 16.11, "interband_onset_eV": null, "reflectance_percent": {"450 nm": 39, "550 nm": 44, "633 nm": 48, "650 nm": 48}, "permittivity_at_633_nm": {"ε1": 5.5, "ε2": 17}, "interband_ε2": {"0.5 eV": 27, "0.75 eV": 19, "1 eV": 14, "1.25 eV": 18, "1.5 eV": 19, "2 eV": 17, "3 eV": 9.5, "5 eV": 9.2}, "colour_CIELAB": {"L*": 73, "a*": 0, "b*": 6, "C*": 6}, "sunlight_absorbed_by_an_opaque_piece_percent": 53, "daylight_through_a_10_nm_film_percent": 29, "width_of_hyperbolic_range_eV": 0.0, "absorption_of_a_small_sphere_in_water_um2_per_um3": {"400 to 700 nm": 15, "700 to 1350 nm": 4.8}, "mean_interband_ε2_from_800_to_2500_nm": 19}, "structure": {"cell": {"a": 4.069, "b": 3.983, "c": 9.94, "beta": 93.04}, "sites": [["La", "2e", 0.212, 0.25, 0.2269], ["Ru", "2e", 0.7501, 0.25, 0.5007], ["P", "2e", 0.2651, 0.25, 0.6183], ["P", "2e", 0.6474, 0.25, 0.0066]], "relaxed_in": "r²SCAN", "starting_structure": "a calculated one from the Open Quantum Materials Database"}, "ground_state": {"method": "r²SCAN", "program": "dft", "energy_above_hull_meV_per_atom": 108, "magnetic_order": "none"}, "notes_on_the_results": {"notes": ["The free electrons' plasma energy is 2.68 eV (3.4 along b, 2.5 at 6° from a and 1.8 nearly perpendicular to the ab plane). The plasmon is given for light polarised in the direction in which the crystal conducts best. That polarisation's ε₁ first rises through zero at 1.05 eV, but with an ε₂ of 18 that is too damped to count as a plasmon. The lowest zero that is sharp, or has little loss, is the plasmon at 16.11 eV.", "Up to 8 eV, the mean ε₂ of the transitions between bands has a local peak of 20 at 1.4 eV. For light polarised in the direction in which the crystal conducts best, the ε₂ of the transitions between bands is already over 1 at 0.3 eV, the lowest energy that is looked at, so no onset is given. A clear window, in which it stays under 1 just above the plasmon, is looked for only where the plasmon lies under 5 eV.", "At 633 nm, by axis, ε is −0.19 + 12i along c, 5.2 + 21i along b and 11 + 18i perpendicular to the bc plane. Depending on the polarisation, the reflectance runs from 45 to 51%, a contrast of 6 points.", "The absorption of a small sphere of it in water has no strong, clear peak between 0.5 and 5 eV, but rises to 43 μm² per μm³ by 5 eV. The sphere's plasmon needs ε₁ near −3.5 and a small ε₂.", "From 3.42 eV to 4.39 eV, ε₁ is negative for one polarisation and positive for another, and that is the widest of several such stretches. But to count as hyperbolic it has to be larger in size than ε₂ in both, and no such range is 0.05 eV wide. Within that stretch it comes nearest at 3.96 eV, where ε is −1.3 + 9.8i along b and 5.0 + 8.8i along c."]}, "run_times": {"this_property": ["r²SCAN single point with independent-particle optics (8 atoms, 384 k-points, 192-point k-mesh for the optics, 119 bands, k·p interpolation between the k-points): 2.6 min on 4 vCPUs (Intel Xeon)."]}}